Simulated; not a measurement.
{"formula": "NaBe2(BO3)F2", "space_group": "C2", "property": "barrier to an ion's migration", "of": {"ion": "Na", "charge": 1, "mechanism": "vacancy", "path": "the easiest"}, "method": {"name": "r²SCAN in a supercell, on paths from nudged elastic bands in the learned potential PET-MAD", "program": "The DFT code, with UPET 0.3.1 and ASE 3.30 for the paths", "known_error": "For vacancies of singly charged cations in eleven crystals in our tests, plain r²SCAN missed measured barriers by 0.1 eV on average, and at worst by 0.3 eV."}, "notes": ["The barrier is the least energy, above the lowest form of one isolated vacancy, at which the hops that were found join into an endless path. The energy to make the vacancy, its binding to other defects, and zero-point motion are left out.", "The supercell has 72 atoms and repeats every 8.7 Å, with the crystal's lattice held. The vacancy is made by removing Na⁺, against a uniform background charge, so no polaron goes with it.", "The potential's own figures and the size corrections come from structures that the learned potential PET-MAD relaxed and DFT didn't. The potential was trained on r²SCAN, and has no notion of charge.", "Each energy has its own size correction, for the strain between the defect and its periodic copies, which the potential finds in a cell of 288 atoms.", "An element's sites are numbered in the order in which the structure lists them.", "The search follows a limited number of forms and hops, and can miss a lower path.", "Fixed settings of the search for hops, unless a run says otherwise: BFGS relaxes the defect's forms to 0.015 eV/Å or for 150 steps, whichever comes first. Each hop is first relaxed halfway along, in up to 5 of the roomiest ways past the atoms in between. Only hops that may bear on a barrier, and a few more, get a band, by one of those ways. Another way gets one only if its middle lies below that band's top, so a lower way can be missed. A band starts with 5 to 9 images between its ends, and has springs of 1 eV/Å² and the improved tangent. FIRE moves it to 0.3 eV/Å or for 25 steps, and then, with its top image climbing and looser limits for the others, to 0.04 eV/Å or for 80 steps. A band that passes a resting place is split there. A top image that hasn't settled is then moved on its own, by BFGS. A hop is given up if its ends relax to other places, if over 0.12 eV/Å is left on its top image, or if an atom jumps over 2.2 Å between images. In a larger cell BFGS relaxes each form and saddle to 0.01 eV/Å or for 110 steps, with a saddle kept from moving along its unstable mode, or along its band if none is found. It counts as lost there if its fastest atom's distance to one of its 4 nearest neighbours changes by over 0.3 Å. Any band still running 120 minutes into the search is stopped, and so is any relaxation at 180 minutes.", "Fixed settings of the denser bands in PET-MAD: up to 12 hops that still have no saddle, and may decide the easiest path or the barrier that was asked for, get such bands from two starts, and keep the lower. Those have 7 to 35 images between their ends, whatever number the run has set, and springs of 5 eV/Å². FIRE moves them whole for up to 250 steps, and only then do their top images climb, by BFGS. They are given up 220 minutes into the search, and in this potential the search's other two limits on time are 180 minutes longer than usual.", "Fixed settings of DFT's correction of a hop: it takes up to 10 quasi-Newton steps, which start from the potential's force constants and move no atom over 0.2 Å. They end once the next is predicted to change the energy by under 0.02 eV, or 0.06 after the last that is allowed, and that change is added. A saddle whose first forces reach 0.15 eV/Å (rms) is also tested by a step off it, if any step is left.", "The remaining notes are on the crystal's structure and ground state.", "The gap in r²SCAN is typically 20 to 30% too narrow, by our tests."], "caution": "Some of these results are doubtful; see the notes after them.", "structure": {"cell": {"a": 12.523, "b": 8.674, "c": 7.582, "beta": 113.76}, "sites": [["Na", "2a", 0, 0, 0], ["Na", "2a", 0, 0.3972, 0], ["Na", "2b", 0, 0.263, 0.5], ["Na", "2b", 0, 0.8555, 0.5], ["Be", "4c", 0.1805, 0.4866, 0.7985], ["Be", "4c", 0.188, 0.7652, 0.3004], ["Be", "4c", 0.2163, 0.0172, 0.8048], ["Be", "4c", 0.2237, 0.2348, 0.3047], ["B", "4c", 0.2104, 0.7539, 0.9749], ["B", "4c", 0.2258, 0.4958, 0.4844], ["O", "4c", 0.1993, 0.6751, 0.8118], ["O", "4c", 0.2048, 0.6739, 0.1268], ["O", "4c", 0.2205, 0.4139, 0.6354], ["O", "4c", 0.2244, 0.6529, 0.4859], ["O", "4c", 0.2328, 0.9099, 0.991], ["O", "4c", 0.2381, 0.4198, 0.3351], ["F", "4c", 0.0543, 0.4416, 0.7532], ["F", "4c", 0.0642, 0.8259, 0.247], ["F", "4c", 0.0888, 0.0594, 0.6938], ["F", "4c", 0.0963, 0.196, 0.1872]], "relaxed_in": "r²SCAN", "starting_structure": "a measured one from the Crystallography Open Database"}, "values": {"barrier_eV": 0.71, "path_crosses_the_crystal": "along c", "hops_calculated_in_DFT": [{"between": "Na4 and Na1", "length_Å": 3.99, "direction": "in the bc plane", "saddle_above_the_lowest_form_eV": 0.71}, {"between": "Na2 and Na3", "length_Å": 3.97, "direction": "in the bc plane", "saddle_above_the_lowest_form_eV": 0.79}], "energy_above_the_lowest_form_eV": {"Na4": 0.0, "Na2": 0.09}, "neighbours_of_the_moving_ion": {"at_the_limiting_saddle": "4 F at 2.07 to 2.39 Å and 1 O at 2.57 Å", "nearest_other_atom_there": "B at 2.73 Å", "nearest_F_there_had_they_not_moved": "1.69 to 2.75 Å", "nearest_F_when_it_is_on_its_lattice_site": "4 at 2.23 to 2.28 Å"}, "size_correction_in_the_barrier_eV": -0.15, "by_the_learned_potential_alone": {"barrier_eV": 0.73, "energies_along_the_limiting_hop_without_size_correction_eV": [0.0, 0.06, 0.19, 0.39, 0.66, 0.85, 0.88, 0.88, 0.78, 0.59, 0.5], "limiting_hop_bows_by_Å": 1.0}}, "ground_state": {"method": "r²SCAN", "program": "dft", "energy_above_hull_meV_per_atom": 6, "magnetic_order": "none"}, "notes_on_the_results": {"notes": ["In PET-MAD the perfect supercell is slightly unstable: relaxed from small random shifts, its atoms end up to 0.35 Å from their sites, and its energy falls by 0.6 meV per atom, or 0.05 eV in all. The hops are those of the distorted supercell, with one of each kind standing for the rest.", "As the potential relaxes it, without DFT, the vacancy is lowest at Na4. It is 0.07 eV higher at Na2, 0.33 eV higher at Na3 and 0.40 eV higher at Na1.", "For the other form, DFT's energy is that of a structure which the potential relaxed and DFT didn't, since DFT's forces on it were already small.", "On the potential's vacancy and saddle, r²SCAN found forces of 0.08 eV/Å (rms). Relaxing them in r²SCAN moved atoms by up to 0.08 Å. That took 1 step for the vacancy and 1 step for the saddle.", "Of 10 candidate hops, the potential has a finished band for 9. With no correction for the cell's size, it has the limiting hop's top at 0.88 eV. The lowest hops that this calculation left to the potential are one from Na4 to Na3, of 3.53 Å along b, with its top at 0.69 eV; one from Na2 to Na1, of 3.45 Å along b, at 0.83 eV; one from Na4 to Na2, of 5.49 Å along ⟨011⟩, at 0.89 eV. Those with no finished band include one from Na2 to Na1, of 5.23 Å along b, whose roughly relaxed middle lies at 1.38 eV.", "By the potential alone, on structures that it relaxed and with its size corrections, joining hops into one network in the bc plane takes 0.16 eV more than its own easiest path.", "Joining hops into one network in all three directions takes 4.50 eV without a size correction, by a calculation that rests partly on structures which only the potential relaxed. The search tries no hop longer than 6.2 Å, and the 4.50 eV hop is nearly that long, so it may have missed a lower path.", "In the supercell the potential has 0.88 eV for the saddle that limits its own easiest path, and on the same structures, with no atom moved, a second potential, PET-OMat, has 0.95 eV."]}, "run_times": {"this_property": ["The learned potential PET-MAD, relaxations and nudged elastic bands for a vacancy's hops, then single points of the smaller cell in PET-OMat (71 atoms, at least 9 paths, minima and saddles relaxed again with 287 atoms): 29 min on 16 vCPUs (Intel Xeon).", "The learned potential PET-MAD, finite-difference Hessian to precondition DFT's steps, 4 runs (71 atoms): 56 to 82 s each on 4 vCPUs (AMD EPYC), summing to 4.5 min.", "r²SCAN single point, 7 runs (71 atoms, 1 k-point, charged cell): 12 to 24 s each on 4 vCPUs (Intel Xeon), summing to 2.1 min.", "Together these used 8.1 vCPU-hours."]}}